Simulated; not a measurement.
{"formula": "ZnSbF5", "space_group": "Cc", "property": "orbital make-up of the electronic states", "method": {"name": "r²SCAN, with Löwdin's projections of the states", "program": "our DFT code", "known_error": "In our tests on 61 crystals, our DFT code and VASP agreed within 0.05 eV on a centre and 1 point on a share nine times in ten, but another choice of orbitals often changes a share by 10 to 60% of itself, and typically moves a centre by 0.1 eV, or by 0.3 for an early metal's d and 0.7 for a metal's p."}, "notes": ["Our DFT code projects the states on free atoms' orbitals, made orthogonal by Löwdin's method, and our own script averages over energy, so counts and shares are approximate.", "A shell's centre is the mean energy of the middle 80% of its filled states, over all its element's atoms, and its marks are the means around their 10% and 90% points. Its count includes its share of the bonds, so a formally empty shell has one too.", "What a shell has below the lowest energy that is counted, as in the 2s bands of N, O and F, is left out, so its count can be short.", "In our tests against measurement (in arXiv:1505.05245 and arXiv:2007.11150), r²SCAN put the d states of Zn and Cd 1.6 to 3.2 eV too high.", "Energies are from the valence-band top, and states are counted down to −12 eV, or −17 for Zn 3d and Sb 5s. A shell may have gaps between its marks, so its centre is a mean and needn't be a level. Weight in a distant band can pull a mark far out, and the centre too.", "The shares of the highest filled and the lowest empty state are means over any states that are degenerate with them. Those within 0.3 eV can differ, since a flatter band nearby can outweigh that state.", "These states are calculated without spin–orbit coupling, which would split Sb 5p.", "The remaining notes are on the crystal's structure and ground state.", "The gap of a halide in r²SCAN is typically 25 to 35% too narrow, by our tests."], "caution": "Some of these results are doubtful; see the notes after them.", "structure": {"cell": {"a": 8.797, "b": 5.647, "c": 9.229, "beta": 114.61}, "sites": [["Zn", "4a", 0, 0.238, 0], ["Sb", "4a", 0.2246, 0.2395, 0.7405], ["F", "4a", 0.1389, 0.4099, 0.1988], ["F", "4a", 0.2017, 0.2023, 0.9589], ["F", "4a", 0.3355, 0.3173, 0.5858], ["F", "4a", 0.4047, 0.0273, 0.3334], ["F", "4a", 0.4235, 0.42, 0.8849]], "relaxed_in": "r²SCAN", "starting_structure": "a calculated one from the Alexandria database"}, "values": {"filled_shells": {"Zn 3d": {"electrons_per_atom": 9.9, "centre_eV": -4.06, "lower_mark_eV": -5.6, "upper_mark_eV": -2.1}, "Sb 5s": {"electrons_per_atom": 1.6, "centre_eV": -5.05, "lower_mark_eV": -8.8, "upper_mark_eV": -0.2}, "Sb 5p": {"electrons_per_atom": 1.1, "centre_eV": -3.91, "lower_mark_eV": -6.1, "upper_mark_eV": -0.2}, "F 2p": {"electrons_per_atom": 5.7, "centre_eV": -3.57, "lower_mark_eV": -6.1, "upper_mark_eV": -1.9}}, "shares_within_0.3_eV_of_the_valence_band_top_percent": {"F 2p": 48, "Sb 5s": 31, "Sb 5p": 14, "Zn 3d": 4, "the rest": 2}, "shares_within_0.3_eV_of_the_conduction_band_bottom_percent": {"Sb 5p": 44, "F 2p": 12, "Sb 5s": 4, "the rest": 40}, "shares_of_the_highest_filled_state_percent": {"F 2p": 47, "Sb 5s": 29, "Sb 5p": 15, "Zn 3d": 7, "the rest": 2}, "shares_of_the_lowest_empty_state_percent": {"Sb 5p": 44, "F 2p": 11, "Sb 5s": 4, "the rest": 41}}, "ground_state": {"method": "r²SCAN", "program": "our DFT code", "energy_above_hull_meV_per_atom": 74, "magnetic_order": "none"}, "notes_on_the_results": {"notes": ["The rest of the states lies in shells that aren't named, such as most elements' outer s, or in no orbital, as between the atoms. At the conduction-band bottom it is so large that the named shells are a poor description. Most metals' empty p shells aren't projected on, so their neighbours' counts and shares take in part of that weight.", "The remaining notes are on the crystal's structure and ground state.", "Another structure of this formula, one from the Materials Project in space group P2_1/c, lies 39 meV per atom below the crystal."]}, "run_times": {"this_property": ["Our DFT code, r²SCAN single point with density of states (14 atoms, 6×6×6 k-mesh, 12×12×12 k-mesh for the density of states): 66 s on 16 vCPUs (AMD EPYC)."]}}